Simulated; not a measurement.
{"formula": "Pt2Cu3Ga8", "space_group": "Cmmm", "property": "plasma frequency and Fermi velocity", "method": {"name": "r²SCAN", "program": "The DFT code and BoltzTraP2 26.3.1", "known_error": "In our tests on 28 metals, its plasma frequencies missed the measured ones by 13% in the median and were mostly too high, most of all in the magnets Fe and FeSn, at 1.7 and 2.6 times the measured."}, "notes": ["BoltzTraP2 interpolated the bands from 1166 irreducible k-points. The sums over the Fermi surface are at 300 K, without spin–orbit coupling. The plasma frequency is Drude's, unscreened. All electrons are taken to have one mean free path λ, which isn't calculated. Correlations that make electrons heavier are left out."], "structure": {"cell": {"a": 8.174, "b": 12.706, "c": 3.976}, "sites": [["Pt", "4i", 0, 0.274, 0], ["Cu", "2a", 0, 0, 0], ["Cu", "4h", 0.2181, 0, 0.5], ["Ga", "4j", 0, 0.1456, 0.5], ["Ga", "4j", 0, 0.3986, 0.5], ["Ga", "8p", 0.2359, 0.13, 0]], "relaxed_in": "r²SCAN", "starting_structure": "a calculated one from the Alexandria database"}, "values": {"plasma_frequency_eV": 6.17, "rms_fermi_velocity_1e5_m_per_s": 8.87, "resistivity_times_mean_free_path_1e-16_ohm_m2": 12.2, "lowest_plasma_frequency_eV": 5.47, "highest_plasma_frequency_eV": 6.8, "resistivity_times_mean_free_path_along_best_axis_1e-16_ohm_m2": 10.2, "resistivity_times_mean_free_path_along_worst_axis_1e-16_ohm_m2": 14.7}, "ground_state": {"method": "r²SCAN", "program": "dft", "energy_above_hull_meV_per_atom": 52, "magnetic_order": "none"}, "notes_on_the_results": {"notes": ["The plasma frequency is 6.80 eV along c, 6.18 along a and 5.47 along b, with a root mean square of 6.17. On their own k-mesh, these sums have 0.29 states per eV and atom at the Fermi level.", "The resistivity times λ is 10.2 × 10⁻¹⁶ Ω m² along c, 12.4 along a and 14.7 along b, with a harmonic mean of 12.2."]}, "run_times": {"this_property": ["r²SCAN single point with band energies, 8 runs (13 atoms, 210 k-points): from 14 s (bands at 176 k-points) to 45 s (bands at 320 k-points) on 16 vCPUs, summing to 4.3 min.", "BoltzTraP2, band interpolation and Boltzmann transport, 4 runs (13 atoms, 7 bands): from 14 s (176 irreducible k-points) to 25 s (1,166 irreducible k-points) on 4 vCPUs (AMD EPYC), summing to 75 s.", "Together these used 75 vCPU-minutes."]}}